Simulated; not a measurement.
{"formula": "ZnMn2O4", "space_group": "I4_1/amd", "property": "relaxed structure and ground state", "method": {"name": "revPBE+D3", "program": "dft", "in_general": "The crystal is relaxed with density functional theory in a plane-wave PAW code, using revPBE+D3, with spin. That is revPBE, a GGA functional, with the D3(BJ) correction for dispersion forces. DFT starts from a learned potential's guess (PET-MAD or PET-OMat) where that lies near the starting structure, and from the starting structure too where the guess goes far. A few collinear magnetic orders are tried wherever a moment survives, and the relaxation keeps the starting symmetry unless such an order lowers it. All this is at 0 K, for perfectly ordered crystals, without zero-point energy, spin–orbit coupling or a Hubbard U."}, "values": {"volume_Å3_per_atom": 10.94, "density_g_per_cm3": 5.19, "formation_energy_eV_per_atom": -1.553, "band_gap_eV": 0.88, "least_direct_gap_eV": 0.98, "magnetic_order": "antiferromagnetic", "net_spin_moment_μB_per_formula_unit": 0.0, "largest_atomic_spin_moment_μB": 3.11}, "structure": {"origin_choice": 2, "cell": {"a": 5.716, "c": 9.374}, "sites": [["Zn", "4a", 0, 0.75, 0.125], ["Mn", "8d", 0, 0, 0.5], ["O", "16h", 0, 0.024, 0.2548]], "relaxed_in": "revPBE+D3", "starting_structure": "a measured one from the Crystallography Open Database", "before_relaxation": {"space_group": "I4_1/amd", "origin_choice": 2, "cell": {"a": 5.722, "c": 9.236}, "sites": [["Zn", "4a", 0, 0.75, 0.125], ["Mn", "8d", 0, 0, 0.5], ["O", "16h", 0, 0.023, 0.261]]}}, "measured": ["Measured at an unlisted temperature: a = 5.722 Å and c = 9.236 Å (Annales de Chimie, page 301, 1972; COD 9012842). The relaxed volume is 1.3% larger. In the measured cell, the relaxed fractional coordinates put every atom within 0.06 Å of its measured place."], "notes_on_the_results": {"notes": ["Relaxed ZnMn₂O₄: space group I4_1/amd, 14 atoms in the primitive cell, 10.94 Å³ per atom, 5.19 g/cm³", "Neighbours: Zn has 4 O at 1.98 Å [ZnO₄ tetrahedron, angles 104 to 112°]. Mn has 6 O (4 at 1.93 and 2 at 2.30 Å) [MnO₆ octahedron, uneven bonds, angles 84 to 96°]. O has 3 Mn (2 at 1.93 and 1 at 2.30 Å) and 1 Zn at 1.98 Å. The shortest Mn–Mn distance is 2.86 Å, Zn–Mn 3.40 Å and Zn–Zn 3.70 Å.", "Formation energy: −1.553 eV per atom, from hcp Zn (space group P6_3/mmc), antiferromagnetic γ-Mn (space group I4/mmm, not its usual form) and O₂ molecules.", "Magnetism: antiferromagnetic, with no net moment. Spins are opposed in all of the Mn–Mn pairs at 2.86 Å and in half at 3.09 Å. The spins form alternating (110) layers, 2.0 Å apart. The moments within atomic spheres, whose radii are about 0.4 of each atom's shortest bond and so grow with it, are Mn ±3.11, O ±0.04 μB.", "This is the lowest state found from eight collinear starts. On the structure relaxed from parallel spins, rougher runs with fewer k-points give the states these energies in meV per Mn, by the share of Mn–Mn pairs that are opposed: this order (all at 2.87 Å, half at 3.11 Å and all at 5.52 Å), −103; all at 2.87 Å, half at 3.11 Å and none at 5.52 Å, −100; half at 2.87 Å, 3/4 at 3.11 Å and half at 5.52 Å, −78; half at 2.87 Å, half at 3.11 Å and half at 5.52 Å, −64; parallel, 0. With each relaxed and with the full k-points, this state lies 106 meV per Mn below parallel spins. The list leaves out further states, from −56 up.", "This order strains the crystal by up to 0.8% and shifts atoms by up to 0.01 Å, which is averaged out in the structure above.", "Band gap (revPBE+D3): 0.88 eV, indirect, from the zone-boundary point k = (0.5, 0.5, 0) to a point near k = (0.49, 0.48, 0.46). The least direct gap is 0.98 eV, at a point near k = (0.49, 0.48, 0.46). Here k is in the reciprocal axes of the conventional cell."]}, "run_times": {"this_calculation": ["revPBE+D3 single point, 13 runs (spin-polarised): from 8 s (14 atoms, 75 k-points, light settings) to 27 s (28 atoms, 54 k-points, light settings) on 4 vCPUs, summing to 3.3 min.", "revPBE+D3 single point (14 atoms, 245 k-points, spin-polarised): 6 s on 16 vCPUs (AMD EPYC).", "revPBE+D3 relaxation (14 atoms, 5×5×5 k-mesh, spin-polarised, 6 steps): 22 s on 4 vCPUs (Intel Xeon).", "revPBE+D3 relaxation (14 atoms, 5×5×5 k-mesh, spin-polarised, 6 steps): 8 s on 16 vCPUs (Intel Xeon).", "revPBE+D3 single point with band energies, 3 runs (14 atoms, 245 k-points, spin-polarised): from 12 s (bands at 245 k-points) to 17 s (bands at 16 k-points) on 16 vCPUs, summing to 41 s.", "s-dftd3, D3 dispersion energies at several volumes (14 atoms): 2 s on 4 vCPUs (AMD EPYC).", "Together these used 29 vCPU-minutes."]}}